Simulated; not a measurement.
{"formula": "Ba2Ir0.267Sn0.733O4", "space_group": "I4/mmm", "property": "random alloy", "of": {"alloy": "Ba2Ir1-xSnxO4", "x": 0.733}, "method": {"name": "r²SCAN on a special quasirandom cell of 105 atoms, at 0 K and without the entropy of mixing; the gap is HSE06's without spin–orbit coupling, from that cell's highest filled level to its lowest empty one", "program": "The DFT code, and icet 4.0 for the arrangement", "known_error": "In our one test on a magnet of a 4d or 5d metal HSE06's gap was about 2 eV wider than the measured one, and in 44 magnetic insulators of 3d metals it missed by 0.7 eV on average."}, "notes": ["The gap is that of one small arrangement, whose outermost levels may lie on a few atoms, so it can differ in a larger cell.", "In our tests two codes' mixing energies differed by up to 1.3 meV per atom, which here would be 0.05 eV in the interaction parameter.", "Without a U, r²SCAN's gap in a compound with moments on an open d shell can be several times too narrow, or missing.", "HSE06 can hold up the moments of an open d shell, and open a false gap in a compound that is really a metal, or make a real gap far too wide.", "r²SCAN can choose the wrong magnetic order for an end member, or give one to a crystal that really has none.", "Spin–orbit coupling is left out, though it is strong on Ir, and can change or remove the moments, and with them the order and any gap.", "The cell holds only 4 Ir atoms, so it is a rough stand-in for a random alloy.", "The distances are means over each shared site's 6 nearest atoms.", "The formation energy is relative to bcc Ba, fcc Ir, grey Sn and O₂ molecules."], "values": {"band_gap_eV": 1.25, "mixing_energy_meV_per_atom": 1.4, "interaction_parameter_eV_per_shared_site": 0.051, "formation_energy_eV_per_atom": -2.481, "net_spin_moment_μB_per_atom": 0.04, "mean_sizes_of_spin_moments_in_atomic_spheres_μB": {"Ir": 0.46}, "density_g_per_cm3": 6.99, "volume_Å3_per_atom": 16.19, "volume_above_vegards_law_percent": 0.2, "mean_nearest_neighbour_distances_Å": {"Ir–O": 2.04, "Sn–O": 2.07}}, "structure": {"cell": {"a": 4.131, "c": 13.288}, "sites": [["Ba", "4e", 0, 0, 0.3545], [{"Ir": 0.267, "Sn": 0.733}, "2a", 0, 0, 0], ["O", "4c", 0, 0.5, 0], ["O", "4e", 0, 0, 0.1547]], "relaxed_in": "r²SCAN", "starting_structure": "one between the relaxed Ba2IrO4 and Ba2SnO4, both begun in the structure of Ba2IrO4, which is a calculated one from the Materials Project"}, "ground_state": {"method": "r²SCAN", "program": "dft", "energy_above_hull_meV_per_atom": 5}, "notes_on_the_results": {"notes": ["By a learned potential, Ba2IrO4 would distort in this structure and gain 1 meV per atom. Its energy and volume leave that out, while the alloy's cell was free to distort, so the mixing energy may be too low, and the departure from Vegard's law may be the distortion's.", "Among measured and predicted phases the hull is of Ba2SnO4 (I4/mmm), Ba5Ir2O9 (P321) and Ba4Ir3O10 (Cmce), and lies 4 meV per atom below the end members in this structure, from which the mixing energy is taken.", "The cell's spins were started in the ferromagnetic order that was found for Ba2IrO4. No other start was tried, so a lower state may exist, and a real alloy's spins may be disordered. The mixing energy is taken from each end member's own lowest state, which for Ba2SnO4 has no moments.", "The structure is the supercell's average, in Ba2IrO4's symmetry, and the atoms lie up to 0.12 Å from its sites. A learned potential took the relaxation's first steps, and DFT finished it."]}, "run_times": {"this_property": ["r²SCAN single point, 14 runs: from 4 s (7 atoms, 243 k-points, light settings) to 15 s (7 atoms, 1,152 k-points, spin-polarised) on 4 vCPUs (AMD EPYC), summing to 1.7 min.", "r²SCAN single point, 6 runs (spin-polarised): from 7 s (14 atoms, 144 k-points, light settings) to 27 s (14 atoms, 576 k-points) on 16 vCPUs (AMD EPYC), summing to 85 s.", "r²SCAN relaxation, 8 runs (spin-polarised): from 8 s (7 atoms, 400 k-points, 5 steps) to 68 s (28 atoms, 288 k-points, 3 steps) on 16 vCPUs, summing to 4.0 min.", "r²SCAN single point with band energies (7 atoms, 1,152 k-points, bands at 184 k-points, spin-polarised): 17 s on 16 vCPUs (AMD EPYC).", "r²SCAN single point with density of states (7 atoms, 147 k-points, 1,176-point k-mesh for the density of states, spin-polarised): 54 s on 4 vCPUs (AMD EPYC).", "r²SCAN+SOC single point with density of states (7 atoms, 147 k-points, 1,176-point k-mesh for the density of states): 19 s on 16 vCPUs (AMD EPYC).", "The learned potential PET-MAD, first guess at the structure, which DFT may not use (7 atoms): 10 s on 4 vCPUs (Intel Xeon).", "r²SCAN single point, 2 runs (7 atoms): 8 s (72 k-points, spin-polarised) and 10 s (400 k-points) on 4 vCPUs (Intel Xeon).", "r²SCAN single point (105 atoms, 4×4×4 k-mesh, spin-polarised): 11 min on 16 vCPUs (AMD EPYC).", "r²SCAN relaxation (7 atoms, 72 k-points, 5 steps): 8 s on 4 vCPUs (Intel Xeon).", "r²SCAN relaxation (105 atoms, 3×3×3 k-mesh, spin-polarised, 6 steps): 6.9 min on 16 vCPUs (AMD EPYC).", "r²SCAN single point with band energies, 3 runs (7 atoms, 72 k-points): from 7 s (bands at 14 k-points) to 12 s (bands at 61 k-points) on 4 vCPUs (Intel Xeon), summing to 26 s.", "r²SCAN single point with band energies, 2 runs (105 atoms, 4×4×4 k-mesh, spin-polarised): 13 min (bands at 29 k-points) and 14 min (bands at 68 k-points) on 16 vCPUs (AMD EPYC).", "The learned potential PET-OMat, relaxations of the shaken end members, with the choice of their supercell (105 atoms): 53 s on 4 vCPUs (Intel Xeon).", "icet and the learned potential PET-OMat, search for a special quasirandom structure, and its relaxation to start DFT from (105 atoms): 32 s on 4 vCPUs (Intel Xeon).", "r²SCAN relaxation, unconverged (105 atoms, 3×3×3 k-mesh, spin-polarised, 6 steps): 20 min on 16 vCPUs (Intel Xeon).", "HSE06 single point with band energies (105 atoms, 4 k-points, bands at 1 k-point, spin-polarised): 11 min on 32 vCPUs (Intel Xeon).", "Together these used 25 vCPU-hours.", "Of these, the runs added for a random alloy's supercell (methods run: r²SCAN, a learned potential, HSE06) used 25 vCPU-hours.", "A calculation may also rest on runs that weren't added for it.", "Its runs, timed or not, include those on its pure end members."]}}